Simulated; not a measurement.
{"material": "amorphous SiO₂/largely crystalline HfO₂ with an oxide layer of 75% Tb and 25% Pr", "family": "dipole layers between amorphous silica and largely crystalline hafnia", "design": {"dopant": "Pr", "codopant": "Tb", "share": 75}, "added_cations_1e14_per_cm2": {"Pr": 1.81, "Tb": 5.44}, "method": "Learned potentials made this structure. NEP89 quenched the two films, and PET-MAD relaxed them, and then, with every mass set to 25 u, melted the middle of the stack at 5000 K, held it at 3200 K for 4.5 ps, cooled it to 1400 K in 9 ps and then to 100 K, and relaxed it. r²SCAN in our DFT code at 500 eV (PAW, Γ point, dipole correction) then relaxed it for up to 12 steps, towards 0.12 eV/Å. Atoms tagged 0 stayed where the potentials put them, and those tagged 2 moved as one body. The undoped stacks' and crystalline oxides' values were calculated beforehand in our DFT code, with the same PAW files. A threshold shift is the vacuum step of a blank, which is the same stack with a layer of HfO₂, less this stack's. The learned potential is poor for open 4f shells, so it melted La in place of Pr, and only the DFT relaxation tells the two apart. There Pr is trivalent, with its 4f electrons held in the core, so their levels are left out of the gap. The learned potential is poor for open 4f shells, so it melted Y in place of Tb, and only the DFT relaxation tells the two apart. There Tb is trivalent, with its 4f electrons held in the core, so their levels are left out of the gap.", "check_against_measurements": "This method missed its check: for six elements, differences between mean shifts were 0.32 V off, where 0.25 was allowed and predicting no change gives 0.44. That supports a large change's direction, and not its size. The other quantities are unchecked. No measured shift was compared for Pr. No measured shift was compared for Tb.", "limits": "There is no silicon channel, gate metal or fixed charge, and the layer was put at the interface by hand. The potentials have no explicit long-range electrostatics. PET-MAD's energies favour large dipoles more than r²SCAN's do, so it probably exaggerates differences between layers. The slab's free faces can set its gap. The melt's height is fixed by an assumed volume for each oxide, which the added thickness mostly repeats.", "note": "This is one small glass. Its step scatters from glass to glass by 0.6 to 1.2 V, depending on the layer, so only the mean of many is a prediction. A state's shares are as our DFT code divides it among the atoms, and another division would give other shares.", "caution": "Some of these results are doubtful; see the notes after them.", "zero_of_the_shifts": "The blank only adds HfO₂ to HfO₂, which should shift nothing, yet its vacuum step lies 0.26 ± 0.05 V from that of the stack with no layer, for an unknown cause. So the zero of these shifts is unsure by about that much, and those from the blank were mostly more negative than the measured ones.", "threshold_shift_of_all_cells_V": {"mean": -0.464, "standard_error": 0.074, "cells": 128, "mean_from_the_stack_with_no_layer": -0.199}, "r2SCAN": {"vacuum_step_hafnia_less_silica_eV": -1.806, "slab_gap_eV": 3.784, "highest_filled_state_shares": {"O": 0.94, "Si": 0.01, "Hf": 0.02, "Tb": 0.02, "Pr": 0.01}, "lowest_empty_state_shares": {"O": 0.39, "Si": 0.0, "Hf": 0.61, "Tb": 0.0, "Pr": 0.0}, "threshold_shift_V": 0.129, "largest_force_left_eV_per_angstrom": 0.105, "dopants": {"Pr": {"effective_coordination_number": 5.2, "oxygen_bond_angstrom": 2.418, "share_of_its_oxygens_on_Si": 0.5, "share_of_its_oxygens_on_Hf": 0.5}, "Tb": {"effective_coordination_number": 5.74, "oxygen_bond_angstrom": 2.311, "share_of_its_oxygens_on_Si": 0.43, "share_of_its_oxygens_on_Hf": 0.54}}, "Si_O_Si_bridges": 43, "oxygens_on_one_Si": 11, "O_O_bonds": 0}, "structure_from_the_learned_potentials": {"cell_angstrom": [10.5, 10.5, 29.0], "elements": "O O O O Si O O Si Si Si O O Si O O O O Si Si O O O O O Si Si O Si O O O O O Si Si Si O Si Si Si Si O O O O O O Si O O O O O O O O O O Si Si Si O O Si O O Si O O O Si O O O Hf O O Hf O O O Hf O O Hf O Hf Hf O O O O Hf Hf Hf O O O Hf Hf O O O O O O O Hf Hf Hf Hf O O Hf Hf O O O O Hf O O Hf Hf O Hf O Hf O O O Hf O O O O O O Hf O O O O O O O O Tb O O O Tb O Tb O O Pr Tb O Pr Tb O Tb O", "tags": "01001011111001110110111010011010100000000111001001101010000100000110111021211212122221222112111221122222221111111222111112112112121212122222121111111111111111111111", "positions_angstrom": [[6.782, 2.084, 7.299], [8.988, 8.334, 10.893], [2.41, 1.189, 8.097], [6.141, 0.869, 5.06], [1.761, 4.482, 11.915], [6.708, 7.78, 6.328], [8.063, 9.788, 18.84], [8.925, 8.52, 12.584], [10.452, 4.924, 9.594], [5.681, 6.462, 10.796], [5.299, 4.17, 13.902], [4.824, 8.987, 5.18], [7.979, 6.825, 6.746], [5.985, 5.059, 11.543], [4.561, 6.141, 9.692], [1.285, 5.239, 10.52], [10.348, 5.186, 7.981], [2.281, 0.477, 9.545], [8.5, 7.262, 9.73], [9.706, 1.882, 7.702], [9.529, 2.121, 12.24], [7.404, 7.977, 13.026], [9.283, 5.912, 10.132], [5.014, 4.557, 7.496], [4.702, 2.069, 10.253], [10.426, 5.354, 6.366], [1.465, 5.712, 5.914], [10.499, 2.16, 10.924], [2.144, 9.402, 9.142], [2.702, 5.34, 8.192], [10.113, 3.388, 9.898], [10.083, 3.88, 5.809], [8.895, 10.109, 12.908], [9.359, 0.531, 8.536], [7.016, 2.098, 5.686], [4.957, 0.007, 5.788], [5.346, 5.989, 5.238], [6.513, 0.741, 8.156], [1.21, 9.049, 7.82], [5.143, 7.518, 5.848], [9.977, 2.309, 6.155], [6.926, 7.046, 10.004], [9.896, 7.689, 13.576], [3.436, 4.588, 12.117], [9.336, 6.486, 5.87], [7.905, 10.429, 8.175], [3.618, 0.899, 10.355], [2.366, 6.455, 7.065], [0.948, 1.643, 5.82], [5.071, 7.564, 11.801], [6.048, 1.318, 9.632], [7.331, 5.355, 6.935], [1.017, 0.967, 10.367], [8.602, 1.874, 5.346], [4.151, 3.436, 9.567], [1.222, 7.476, 7.61], [6.362, 3.542, 5.286], [3.753, 7.246, 6.711], [2.174, 0.802, 6.5], [4.258, 2.751, 16.586], [5.979, 4.816, 6.216], [10.334, 9.829, 8.095], [5.356, 10.391, 7.385], [4.13, 4.898, 8.813], [1.809, 9.721, 6.472], [5.772, 3.443, 16.64], [4.974, 4.058, 12.352], [3.577, 0.885, 5.68], [9.145, 1.044, 10.075], [4.07, 1.653, 15.465], [5.896, 8.599, 12.782], [8.545, 7.534, 8.066], [7.63, 5.533, 22.114], [7.768, 4.613, 18.062], [2.379, 6.652, 22.411], [2.339, 6.836, 20.371], [7.407, 2.134, 13.923], [9.381, 1.401, 22.412], [9.402, 6.872, 16.451], [7.628, 8.06, 21.922], [7.787, 1.864, 18.091], [4.129, 4.069, 23.511], [4.12, 2.812, 21.928], [5.879, 8.025, 23.874], [2.378, 1.404, 22.412], [7.238, 7.092, 18.055], [5.881, 6.651, 22.406], [4.128, 9.318, 23.509], [2.382, 5.218, 23.94], [9.366, 7.227, 19.96], [0.671, 1.883, 18.213], [0.626, 8.059, 21.925], [5.876, 5.502, 17.911], [2.129, 0.448, 18.57], [4.1, 2.919, 19.878], [5.882, 5.217, 23.934], [0.627, 2.81, 21.93], [5.883, 6.766, 20.308], [7.362, 8.18, 19.77], [5.88, 1.401, 22.411], [9.38, 2.774, 23.882], [2.376, 8.026, 23.88], [5.879, 10.465, 23.937], [2.38, 10.467, 23.938], [4.128, 0.286, 22.118], [7.628, 2.809, 21.926], [5.889, 1.69, 20.248], [9.293, 5.925, 18.249], [7.648, 3.132, 19.682], [0.496, 3.237, 19.756], [4.118, 7.81, 19.828], [7.732, 5.64, 14.561], [0.354, 4.634, 18.118], [0.629, 9.314, 23.509], [7.63, 9.314, 23.507], [9.38, 10.464, 23.939], [1.637, 6.102, 15.929], [0.367, 9.935, 19.036], [4.054, 1.814, 18.063], [9.431, 0.642, 18.189], [0.971, 7.238, 18.129], [7.63, 0.284, 22.12], [2.191, 5.446, 17.779], [7.082, 3.812, 14.993], [9.378, 8.023, 23.877], [0.876, 8.185, 19.846], [2.462, 4.091, 19.494], [7.631, 4.067, 23.507], [2.708, 9.282, 19.631], [9.378, 5.216, 23.936], [2.401, 9.988, 16.885], [0.63, 4.066, 23.513], [2.451, 1.592, 20.296], [5.878, 2.777, 23.879], [3.994, 6.443, 18.317], [0.63, 0.283, 22.119], [0.631, 5.531, 22.12], [2.378, 2.776, 23.884], [9.381, 6.65, 22.407], [4.121, 8.061, 21.924], [9.387, 1.758, 20.189], [4.128, 5.535, 22.119], [5.653, 4.109, 19.448], [9.299, 4.329, 20.043], [9.169, 3.59, 15.293], [5.951, 10.109, 12.316], [3.274, 4.035, 16.761], [7.036, 7.567, 15.578], [5.222, 8.293, 14.231], [5.586, 9.207, 19.585], [5.51, 6.152, 16.081], [7.533, 1.084, 11.872], [5.821, 9.577, 16.564], [9.983, 5.626, 14.612], [1.314, 2.945, 11.788], [9.845, 10.428, 16.363], [9.615, 1.524, 14.472], [6.109, 0.36, 18.264], [2.537, 8.365, 14.778], [3.421, 6.306, 14.452], [0.844, 8.422, 16.124], [1.272, 5.23, 13.261], [4.063, 9.935, 15.364], [5.264, 2.553, 11.716]]}, "structure_after_r2SCAN": {"cell_angstrom": [10.5, 10.5, 29.0], "elements": "O O O O Si O O Si Si Si O O Si O O O O Si Si O O O O O Si Si O Si O O O O O Si Si Si O Si Si Si Si O O O O O O Si O O O O O O O O O O Si Si Si O O Si O O Si O O O Si O O O Hf O O Hf O O O Hf O O Hf O Hf Hf O O O O Hf Hf Hf O O O Hf Hf O O O O O O O Hf Hf Hf Hf O O Hf Hf O O O O Hf O O Hf Hf O Hf O Hf O O O Hf O O O O O O Hf O O O O O O O O Tb O O O Tb O Tb O O Pr Tb O Pr Tb O Tb O", "tags": "01001011111001110110111010011010100000000111001001101010000100000110111021211212122221222112111221122222221111111222111112112112121212122222121111111111111111111111", "positions_angstrom": [[6.782, 2.084, 7.299], [9.034, 8.384, 10.835], [2.41, 1.189, 8.097], [6.141, 0.869, 5.06], [1.781, 4.474, 11.797], [6.708, 7.78, 6.328], [7.763, 9.841, 18.472], [8.904, 8.632, 12.495], [10.444, 4.931, 9.571], [5.706, 6.463, 10.726], [5.229, 4.183, 13.832], [4.824, 8.987, 5.18], [7.979, 6.825, 6.746], [5.998, 5.055, 11.471], [4.594, 6.164, 9.621], [1.302, 5.262, 10.435], [10.348, 5.186, 7.981], [2.274, 0.461, 9.536], [8.531, 7.28, 9.713], [9.706, 1.882, 7.702], [9.548, 2.225, 12.186], [7.383, 8.06, 12.905], [9.294, 5.924, 10.139], [5.014, 4.557, 7.496], [4.674, 2.065, 10.23], [10.426, 5.354, 6.366], [1.465, 5.712, 5.914], [10.51, 2.169, 10.872], [2.153, 9.387, 9.136], [2.702, 5.34, 8.192], [10.107, 3.397, 9.857], [10.083, 3.88, 5.809], [8.856, 10.211, 12.816], [9.359, 0.531, 8.536], [7.016, 2.098, 5.686], [4.957, 0.007, 5.788], [5.346, 5.989, 5.238], [6.513, 0.741, 8.156], [1.21, 9.049, 7.82], [5.143, 7.518, 5.848], [9.977, 2.309, 6.155], [6.966, 7.074, 9.994], [9.878, 7.841, 13.525], [3.444, 4.65, 12.01], [9.336, 6.486, 5.87], [7.905, 10.429, 8.175], [3.601, 0.89, 10.362], [2.366, 6.455, 7.065], [0.948, 1.643, 5.82], [5.053, 7.585, 11.666], [6.03, 1.336, 9.614], [7.331, 5.355, 6.935], [0.989, 0.928, 10.341], [8.602, 1.874, 5.346], [4.117, 3.43, 9.552], [1.222, 7.476, 7.61], [6.362, 3.542, 5.286], [3.753, 7.246, 6.711], [2.174, 0.802, 6.5], [3.95, 2.825, 16.209], [5.979, 4.816, 6.216], [10.334, 9.829, 8.095], [5.356, 10.391, 7.385], [4.13, 4.898, 8.813], [1.809, 9.721, 6.472], [5.465, 3.416, 16.429], [4.965, 4.082, 12.284], [3.577, 0.885, 5.68], [9.136, 1.068, 10.061], [3.728, 1.764, 15.058], [5.857, 8.646, 12.617], [8.545, 7.534, 8.066], [7.324, 5.589, 21.691], [7.479, 4.647, 17.591], [2.072, 6.708, 21.987], [2.055, 6.916, 19.946], [7.347, 2.2, 13.864], [9.074, 1.456, 21.988], [9.142, 6.884, 16.117], [7.322, 8.115, 21.498], [7.522, 1.924, 17.692], [3.822, 4.124, 23.087], [3.814, 2.868, 21.504], [5.572, 8.081, 23.45], [2.072, 1.459, 21.989], [7.017, 7.137, 17.706], [5.574, 6.707, 21.982], [3.821, 9.373, 23.085], [2.075, 5.274, 23.517], [9.084, 7.271, 19.61], [0.357, 1.954, 17.776], [0.319, 8.114, 21.501], [5.602, 5.599, 17.652], [1.835, 0.53, 18.096], [3.797, 2.966, 19.469], [5.575, 5.272, 23.511], [0.32, 2.865, 21.506], [5.58, 6.799, 19.855], [7.078, 8.249, 19.39], [5.573, 1.457, 21.987], [9.073, 2.829, 23.459], [2.07, 8.081, 23.457], [5.572, 10.521, 23.514], [2.073, 10.523, 23.515], [3.822, 0.342, 21.695], [7.322, 2.865, 21.503], [5.577, 1.741, 19.851], [9.028, 5.968, 17.901], [7.352, 3.184, 19.271], [0.222, 3.274, 19.336], [3.827, 7.916, 19.408], [7.604, 5.61, 14.295], [0.095, 4.69, 17.764], [0.322, 9.37, 23.086], [7.323, 9.369, 23.084], [9.073, 10.52, 23.515], [1.396, 6.191, 15.612], [0.087, 10.053, 18.741], [3.682, 1.858, 17.67], [9.134, 0.669, 17.851], [0.623, 7.294, 17.752], [7.323, 0.34, 21.697], [1.909, 5.548, 17.451], [7.001, 3.852, 14.97], [9.072, 8.078, 23.453], [0.58, 8.267, 19.428], [2.186, 4.163, 19.131], [7.324, 4.123, 23.084], [2.441, 9.343, 19.094], [9.072, 5.272, 23.513], [2.022, 10.141, 16.375], [0.323, 4.121, 23.09], [2.117, 1.661, 19.876], [5.571, 2.832, 23.455], [3.705, 6.562, 17.893], [0.323, 0.338, 21.696], [0.325, 5.587, 21.697], [2.071, 2.832, 23.46], [9.074, 6.706, 21.984], [3.814, 8.117, 21.501], [9.088, 1.811, 19.796], [3.822, 5.591, 21.696], [5.383, 4.163, 19.136], [8.988, 4.374, 19.622], [9.094, 3.67, 15.236], [5.919, 10.154, 12.154], [2.988, 4.134, 16.385], [6.918, 7.54, 15.313], [5.138, 8.322, 14.027], [5.326, 9.285, 19.272], [5.34, 6.128, 15.785], [7.493, 1.189, 11.8], [5.422, 9.62, 16.303], [9.872, 5.582, 14.386], [1.386, 2.933, 11.65], [9.539, 10.409, 16.056], [9.562, 1.615, 14.384], [5.801, 0.452, 17.896], [2.398, 8.374, 14.393], [3.313, 6.302, 14.232], [0.573, 8.444, 15.593], [1.242, 5.211, 13.118], [3.809, 10.011, 14.945], [5.238, 2.564, 11.683]]}, "notes_on_the_results": {"known_limit": "Where our DFT code holds a lanthanide's 4f shell in the core, it uses pslibrary's PAW files with an added f projector. That projector was set by agreement with VASP, so a repeat in VASP isn't wholly independent. "}, "run_times": ["melt and quench of 2 cells with the learned potential PET-MAD, 64 runs (164 atoms): 2,642 to 5,636 s each on 4 vCPUs (AMD EPYC, Intel Xeon).", "r²SCAN relaxation in our DFT code, 128 runs (164 atoms): 145 to 1,518 s each on 16 vCPUs (AMD EPYC, Intel Xeon).", "HSE06 single point in our DFT code, 4 runs (164 atoms): 459 to 726 s each on 16 vCPUs (AMD EPYC)."]}